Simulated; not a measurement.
{"formula": "BaAg10Zn2", "space_group": "Fmmm", "property": "orbital make-up of the electronic states", "method": {"name": "r²SCAN, with Löwdin's projections of the states", "program": "our DFT code", "known_error": "In our tests on 61 crystals, our DFT code and VASP agreed within 0.05 eV on a centre and 1 point on a share nine times in ten, but another choice of orbitals often changes a share by 10 to 60% of itself, and typically moves a centre by 0.1 eV, or by 0.3 for an early metal's d and 0.7 for a metal's p."}, "notes": ["Our DFT code projects the states on free atoms' orbitals, made orthogonal by Löwdin's method, and our own script averages over energy, so counts and shares are approximate.", "A shell's centre is the mean energy of the middle 80% of its filled states, over all its element's atoms, and its marks are the means around their 10% and 90% points. Its count includes its share of the bonds, so a formally empty shell has one too.", "In our tests against measurement (in arXiv:1505.05245 and arXiv:2007.11150), r²SCAN put the d states of Zn and Cd 1.6 to 3.2 eV too high.", "Energies are from the Fermi level, and states are counted down to −12 eV, or −17 for Ba 5p and Zn 3d. A shell may have gaps between its marks, so its centre is a mean and needn't be a level. Weight in a distant band can pull a mark far out, and the centre too.", "Densities of states are of both spins, and are converged to about 5%, except beside narrow peaks and in dips. Those at the Fermi level are averaged over about 0.1 eV, so beside a steep edge they take in its tail.", "The empty d shell of Ba is projected on for the shares, and not for the counts.", "The d shell of Ba is wide enough to take in part of the neighbours' states, so its weight at the Fermi level can be too high.", "These states are calculated without spin–orbit coupling, which would split Ba 5p."], "caution": "Some of these results are doubtful; see the notes after them.", "values": {"filled_shells": {"Ba 5p": {"electrons_per_atom": 6.0, "centre_eV": -13.8, "lower_mark_eV": -13.9, "upper_mark_eV": -13.5}, "Ag 4d": {"electrons_per_atom": 9.9, "centre_eV": -4.89, "lower_mark_eV": -6.1, "upper_mark_eV": -3.8}, "Zn 3d": {"electrons_per_atom": 10.0, "centre_eV": -7.63, "lower_mark_eV": -7.9, "upper_mark_eV": -6.9}}, "states_at_the_fermi_level_per_eV_per_atom": 0.31, "mean_states_per_eV_per_atom_in_ranges_from_the_fermi_level": {"−1.5 to 0 eV": 0.28, "−0.3 to 0 eV": 0.32, "0 to 0.3 eV": 0.28, "0 to 1.5 eV": 0.36}, "shares_at_the_fermi_level_percent": {"Ba 5d": 17, "Ag 4d": 9, "the rest": 74}, "states_at_the_fermi_level_per_eV_per_atom_of_its_element": {"Ba 5d": 0.68, "Ag 4d": 0.037, "Zn 3d": 0.007}}, "structure": {"cell": {"a": 5.399, "b": 13.112, "c": 14.074}, "sites": [["Ba", "4a", 0, 0, 0], ["Ag", "8e", 0.25, 0.25, 0], ["Ag", "16m", 0, 0.1123, 0.3783], ["Ag", "16m", 0, 0.1751, 0.1782], ["Zn", "8d", 0.25, 0, 0.25]], "relaxed_in": "r²SCAN", "starting_structure": "a calculated one from the Alexandria database"}, "ground_state": {"method": "r²SCAN", "program": "our DFT code", "energy_above_hull_meV_per_atom": 18, "magnetic_order": "none"}, "notes_on_the_results": {"notes": ["Within 1.5 eV of the Fermi level the density of states, per eV and atom and averaged over about 0.1 eV, is highest (0.45) at +1.05 eV. Within 1.5 eV of the Fermi level it is lowest (0.25) at −0.70 eV.", "The rest of the states lies in shells that aren't named, such as most elements' outer s, or in no orbital, as between the atoms. At the Fermi level it is so large that the named shells are a poor description. Most metals' empty p shells aren't projected on, so their neighbours' counts and shares take in part of that weight."]}, "run_times": {"this_property": ["Our DFT code, r²SCAN single point with density of states, 2 runs (13 atoms, 8×8×8 k-mesh, 14×14×14 k-mesh for the density of states): 68 to 73 s each on 16 vCPUs (AMD EPYC).", "Of these, the runs added for the analysis of the shells (methods run: r²SCAN) used 19 vCPU-minutes.", "Of these, the runs added for the analysis of the Fermi level (methods run: r²SCAN) used 18 vCPU-minutes.", "A calculation may also rest on runs that weren't added for it."]}}